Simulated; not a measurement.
{"formula": "Ba2Ag7Zn2", "space_group": "C2/m", "property": "orbital make-up of the electronic states", "method": {"name": "r²SCAN, with Löwdin's projections of the states", "program": "our DFT code", "known_error": "In our tests on 61 crystals, our DFT code and VASP agreed within 0.05 eV on a centre and 1 point on a share nine times in ten, but another choice of orbitals often changes a share by 10 to 60% of itself, and typically moves a centre by 0.1 eV, or by 0.3 for an early metal's d and 0.7 for a metal's p."}, "notes": ["Our DFT code projects the states on free atoms' orbitals, made orthogonal by Löwdin's method, and our own script averages over energy, so counts and shares are approximate.", "A shell's centre is the mean energy of the middle 80% of its filled states, over all its element's atoms, and its marks are the means around their 10% and 90% points. Its count includes its share of the bonds, so a formally empty shell has one too.", "In our tests against measurement (in arXiv:1505.05245 and arXiv:2007.11150), r²SCAN put the d states of Zn and Cd 1.6 to 3.2 eV too high.", "Energies are from the Fermi level, and states are counted down to −12 eV, or −17 for Ba 5p and Zn 3d. A shell may have gaps between its marks, so its centre is a mean and needn't be a level. Weight in a distant band can pull a mark far out, and the centre too.", "Densities of states are of both spins, and are converged to about 5%, except beside narrow peaks and in dips. Those at the Fermi level are averaged over about 0.1 eV, so beside a steep edge they take in its tail.", "The empty d shell of Ba is projected on for the shares, and not for the counts.", "The d shell of Ba is wide enough to take in part of the neighbours' states, so its weight at the Fermi level can be too high.", "These states are calculated without spin–orbit coupling, which would split Ba 5p."], "caution": "Some of these results are doubtful; see the notes after them.", "structure": {"cell": {"a": 11.704, "b": 8.906, "c": 5.636, "beta": 115.96}, "sites": [["Ba", "4g", 0, 0.2658, 0], ["Ag", "2c", 0, 0, 0.5], ["Ag", "4i", 0.2334, 0, 0.9896], ["Ag", "8j", 0.1819, 0.2548, 0.6648], ["Zn", "4i", 0.2272, 0, 0.4708]], "relaxed_in": "r²SCAN", "starting_structure": "a calculated one from the Alexandria database"}, "values": {"filled_shells": {"Ba 5p": {"electrons_per_atom": 6.0, "centre_eV": -14.22, "lower_mark_eV": -14.4, "upper_mark_eV": -14.1}, "Ag 4d": {"electrons_per_atom": 9.9, "centre_eV": -4.96, "lower_mark_eV": -6.0, "upper_mark_eV": -4.0}, "Zn 3d": {"electrons_per_atom": 10.0, "centre_eV": -7.59, "lower_mark_eV": -7.7, "upper_mark_eV": -7.0}}, "states_at_the_fermi_level_per_eV_per_atom": 0.46, "mean_states_per_eV_per_atom_in_ranges_from_the_fermi_level": {"−1.5 to 0 eV": 0.33, "−0.3 to 0 eV": 0.42, "0 to 0.3 eV": 0.45, "0 to 1.5 eV": 0.52}, "shares_at_the_fermi_level_percent": {"Ba 5d": 38, "Ag 4d": 7, "the rest": 56}, "states_at_the_fermi_level_per_eV_per_atom_of_its_element": {"Ba 5d": 0.95, "Ag 4d": 0.047, "Zn 3d": 0.007}}, "ground_state": {"method": "r²SCAN", "program": "our DFT code", "energy_above_hull_meV_per_atom": 83, "magnetic_order": "none"}, "notes_on_the_results": {"notes": ["Within 1.5 eV of the Fermi level the density of states, per eV and atom and averaged over about 0.1 eV, is highest (0.59) at +1.20 eV. Within 1.5 eV of the Fermi level it is lowest (0.24) at −1.30 eV.", "The rest of the states lies in shells that aren't named, such as most elements' outer s, or in no orbital, as between the atoms. At the Fermi level it is so large that the named shells are a poor description. Most metals' empty p shells aren't projected on, so their neighbours' counts and shares take in part of that weight."]}, "run_times": {"this_property": ["Our DFT code, r²SCAN single point with density of states, 2 runs (11 atoms, 252 k-points, 1,300-point k-mesh for the density of states): 1.7 to 1.9 min each on 16 vCPUs (Intel Xeon).", "Of these, the runs added for the analysis of the shells (methods run: r²SCAN) used 27 vCPU-minutes.", "Of these, the runs added for the analysis of the Fermi level (methods run: r²SCAN) used 30 vCPU-minutes.", "A calculation may also rest on runs that weren't added for it."]}}